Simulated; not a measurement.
{"formula": "Sr2CoSi2O7", "space_group": "P-42_1m", "property": "lattice thermal conductivity", "of": {"temperature_K": 600}, "method": {"name": "the phonons' Boltzmann equation with three-phonon, four-phonon and isotope scattering but none by spins, and wave-like tunnelling between branches, on forces from r²SCAN+U", "program": "The DFT code, phono3py 4.13 and FourPhonon 1.3, with our own scripts for the force constants", "known_error": "In our test of r²SCAN near 300 K on 7 crystals with such strongly damped phonons, it was typically a factor of 1.4 from the measured value, and mostly too low. None of those was a metal or a magnet, or held hydrogen."}, "notes": ["The crystal is taken as perfectly ordered, and any mixing of its elements on one kind of site, as in a solid solution, would usually lower the conductivity, and greatly if their masses differ widely.", "The conductivity is a mean over directions, for the perfect lattice as it is at 0 K, whether or not that survives to this temperature.", "The force constants were fitted to the forces in 58 randomly displaced supercells, with Born charges found by perturbation theory with PBEsol+U, on the crystal as relaxed in that, with a U of 3.32 eV on Co.", "The forces are those of the antiferromagnetic state that was calculated, at 0 K. Heat that the spins carry is left out, and so is their scattering of phonons. That scattering would lower the lattice's part, above all where the spins are disordered. In our test at 300 K, MnF₂, MnO and MnTe, and NiO and Fe₂O₃ with a U, came out at 0.7 to 1.4 times their measured conductivities, but Cr₂O₃ at 3.4 times.", "The strongest bonds set the cubic forces' share, which says little of a loosely held atom.", "The carriers' medians are weighted by the heat that each mode carries, and that of the free path needn't be the product of the other two. These medians follow whichever modes still carry the heat, so more scattering can raise them.", "Branches are counted from the lowest at each wavevector.", "The phonons' mesh has 225 wavevectors, and a listed mode's share of the heat is that of all its equivalent wavevectors together. The modes nearest Γ also stand for the longer waves that the mesh misses, so their shares, and those of the lowest frequencies, depend on the mesh. The four-phonon rates are sampled at random, so the lifetime and share of a mode that is scattered mostly that way can be far off.", "Tunnelling between branches is in the conductivity, and is left out of the shares of the heat and of the medians.", "An element's sites are numbered in the order in which the structure lists them.", "The heat capacity and the diffusivity too are the vibrations' alone.", "Wavevectors q are in the reciprocal axes of the conventional cell.", "The remaining notes are on the crystal's structure and ground state.", "In our tests on oxides, the gap in r²SCAN with a U missed measured ones by 0.5 eV on average, and was about as often too wide as too narrow.", "r²SCAN+U can choose the wrong magnetic order, or give one to a crystal that really has none."], "caution": "Some of these results are doubtful; see the notes after them.", "values": {"conductivity_W_per_m_K": 1.3, "conductivity_by_axis_W_per_m_K": {"a": 1.4, "b": 1.4, "c": 1.1}, "isotopically_pure_conductivity_W_per_m_K": 1.3, "conductivity_in_100_nm_grains_W_per_m_K": 1.2, "conductivity_by_axis_within_one_100_nm_grain_W_per_m_K": {"a": 1.3, "b": 1.3, "c": 1.0}, "frequency_below_which_heat_is_carried_in_100_nm_grains_cm-1": {"50%": 54, "90%": 263}, "percent_of_heat_by_the_lowest_three_branches_in_100_nm_grains": 70, "lattice_thermal_diffusivity_mm2_per_s": 0.5, "isochoric_heat_capacity_MJ_per_m3_K": 2.67, "heat_carriers": {"median_free_path_nm": 12, "median_speed_km_per_s": 3.0, "median_lifetime_ps": 4.3, "percent_of_heat_capacity_that_carries_half_the_heat": 0.34}, "frequency_below_which_heat_is_carried_cm-1": {"50%": 49, "90%": 225}, "percent_of_heat_by_frequency_cm-1": {"0 to 50": 55, "50 to 100": 25, "100 to 150": 6, "150 to 200": 4, "200 to 250": 2, "250 to 300": 1, "300 to 350": 1, "350 to 400": 0, "400 to 450": 0, "450 to 500": 2, "over 500": 5}, "percent_of_heat_by_branch": {"1": 23, "2": 34, "3": 19, "4": 3, "5": 0, "6": 1, "7 to 72": 21}, "modes_that_carry_the_most_heat": [{"branch": 2, "at": "q = (1/5, 0, 0)", "equivalent_wavevectors": 4, "frequency_cm-1": 30, "speed_km_per_s": 3.4, "lifetime_ps": 21, "percent_of_heat": 13.5}, {"branch": 1, "at": "q = (1/5, 0, 1/9)", "equivalent_wavevectors": 8, "frequency_cm-1": 35, "speed_km_per_s": 3.0, "lifetime_ps": 10, "percent_of_heat": 8.4}, {"branch": 3, "at": "q = (1/5, 0, 0)", "equivalent_wavevectors": 4, "frequency_cm-1": 49, "speed_km_per_s": 5.4, "lifetime_ps": 5.0, "percent_of_heat": 8.1}, {"branch": 3, "at": "q = (0, 0, 1/9)", "equivalent_wavevectors": 2, "frequency_cm-1": 44, "speed_km_per_s": 5.9, "lifetime_ps": 7.0, "percent_of_heat": 5.5}, {"branch": 2, "at": "q = (1/5, 0, 1/9)", "equivalent_wavevectors": 8, "frequency_cm-1": 37, "speed_km_per_s": 3.2, "lifetime_ps": 5.9, "percent_of_heat": 5.4}, {"branch": 2, "at": "q = (1/5, 1/5, 1/9)", "equivalent_wavevectors": 8, "frequency_cm-1": 45, "speed_km_per_s": 3.0, "lifetime_ps": 4.6, "percent_of_heat": 3.4}, {"branch": 1, "at": "q = (1/5, 1/5, 0)", "equivalent_wavevectors": 4, "frequency_cm-1": 34, "speed_km_per_s": 2.8, "lifetime_ps": 8.9, "percent_of_heat": 3.2}, {"branch": 3, "at": "q = (1/5, 0, 1/9)", "equivalent_wavevectors": 8, "frequency_cm-1": 63, "speed_km_per_s": 4.6, "lifetime_ps": 1.3, "percent_of_heat": 2.5}], "heat_capacity_weighted_anharmonic_linewidth_percent_of_frequency": 7.9, "cubic_forces_at_classical_thermal_displacements_percent_of_harmonic": 20, "four_phonon_percent_of_heat_carrying_phonons_scattering": 20, "tunnelling_percent_of_conductivity": 41}, "structure": {"cell": {"a": 8.036, "c": 5.165}, "sites": [["Sr", "4e", 0.1658, 0.6658, 0.4934], ["Co", "2a", 0, 0, 0], ["Si", "4e", 0.3618, 0.8618, 0.0548], ["O", "2c", 0, 0.5, 0.8381], ["O", "4e", 0.3602, 0.8602, 0.7449], ["O", "8f", 0.0795, 0.1917, 0.7991]], "relaxed_in": "r²SCAN+U (U = 2.3 eV on Co)", "starting_structure": "a calculated one from the Materials Project"}, "ground_state": {"method": "r²SCAN+U", "program": "dft", "energy_above_hull_meV_per_atom": 0, "magnetic_order": "antiferromagnetic"}, "notes_on_the_results": {"notes": ["The conductivity would be 18% higher without four-phonon scattering, and unchanged in the relaxation-time approximation.", "Our own correction for the longest sound waves, which phono3py's mesh samples poorly, gives 13% of the conductivity.", "The grains' walls are taken to scatter every phonon. The conductivity in grains includes 0.55 W/(m K) of tunnelling, which was calculated again with the walls' scattering added to the modes' widths. The values by axis within one grain include tunnelling.", "Tunnelling isn't calculated again for the mean values without four-phonon scattering and with one isotope of each element, but is held at 0.55 W/(m K).", "By the fitted force constants, the lowest optical mode at Γ is 73 cm⁻¹, moving the atoms mostly perpendicular to c, with 89% of its kinetic energy on Sr; and the lowest mode of the waves that double the cell, at X, is 59 cm⁻¹, with 44% of its kinetic energy on Sr, 31% on O (19% on O3), 13% on Co and 11% on Si. A mode can be low because its atoms are heavy, so these shares needn't show which atom is held most loosely.", "At 600 K its phonons are strongly damped. Heat then also shifts their frequencies, which is left out, and can change the value by a third or more.", "A separate calculation of its harmonic spectrum, by frozen waves, found no imaginary mode at its own wavevectors."]}, "run_times": {"this_property": ["Drawing of randomly displaced supercells: 2 s on 4 vCPUs (AMD EPYC).", "r²SCAN+U single point, 62 runs (spin-polarised): from 20 s (96 atoms, 2 k-points) to 2.0 min (120 atoms, 2×2×2 k-mesh) on 16 vCPUs, summing to 38 min.", "PBEsol+U single point, 4 runs (24 atoms, spin-polarised): from 12 s (16 k-points, light settings) to 20 s (24 k-points) on 4 vCPUs (AMD EPYC), summing to 63 s.", "PBEsol+U single point (24 atoms, 175 k-points, spin-polarised): 18 s on 16 vCPUs (AMD EPYC).", "PBEsol+U search for the lowest filling of the orbitals, 2 runs (24 atoms, 8 k-points, spin-polarised, light settings): 11 to 37 s each on 4 vCPUs (AMD EPYC).", "PBEsol+U relaxation (24 atoms, 24 k-points, spin-polarised, 6 steps): 17 s on 16 vCPUs (AMD EPYC).", "PBEsol+U single point with band energies, 2 runs (24 atoms, 175 k-points, spin-polarised): 22 s (bands at 6 k-points) and 36 s (bands at 43 k-points) on 16 vCPUs (AMD EPYC).", "PBEsol+U DFPT permittivity and Born charges with their ground state (24 atoms, 24 k-points, further k-points of its own for the field's response, spin-polarised): 33 s on 16 vCPUs (AMD EPYC).", "phono3py and FourPhonon, phonon Boltzmann transport with three-phonon scattering and randomly sampled four-phonon processes, after a fit of force constants to given forces (24 atoms, 225 three-phonon q-points): 2.2 min on 16 vCPUs (AMD EPYC).", "Together these used 11 vCPU-hours."]}}